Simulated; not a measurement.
{"material": "R-3m Pt₃Te₄(0001) on R-3m PtCoO₂(01-12)", "family": "joints between two conductors", "design": {"substrate": "PtCoO2", "film": "Pt3Te4", "fit": 1}, "method": "One abrupt interface between two stoichiometric slabs in vacuum, at 0 K, with the film strained to the substrate. Indices are on the axes of each space group's standard setting. Each crystal was relaxed beforehand in r²SCAN+rVV10 in VASP. The learned potential PET-MAD ranked its faces and endings, and with D3 chose the arrangement, and but for magnetic metals and some other magnets set the film's thinning and inner displacements and each slab's far face, which DFT holds as they are. r²SCAN+rVV10 in our DFT code (PAW, 480 eV, dipole correction) relaxed up to 6 Å on each side of the interface, and the same atoms of each slab alone, for up to three pairs of endings. The values are those of the pair with the highest work of separation less the cost of its two cuts, which is the potential's less what the bare slabs gain in DFT.", "check_against_measurements": {"summary": "The works were compared with published values for 30 pairs. The 6 pairs of solid elements, whose values rest on estimated surface energies, were 0.27 J/m² off (root mean square), but the 24 of a metal on a carbide, nitride or boride, mostly measured as liquid drops and then raised by 28% (the median by which the solid metals' calculated surface energies exceed their liquids' measured surface tensions), were 1.3 J/m² too high on average, and their differences hardly beat predicting none (1.15 against 1.26 J/m²). The work functions of 41 faces, nearly all of elements, were 0.31 eV off, and 0.11 eV too low on average. Works between other compounds, and the distance, are unchecked. About a fifth of the library was added after this comparison: most of its magnets, ordered alloys and semimetals, every crystal of over 24 atoms, and those with Pr, Nd or a noble gas.", "properties": {"work of separation": {"bar": "missed, with an error in a change of 1.18 J/m², against a bar of 0.45 and 1.44 for predicting no change", "least_change_taken_as_resolved": "1.45 J/m²"}, "contact potential": {"bar": "missed, with an error in a change of 0.41 eV, against a bar of 0.30 and 0.82 for predicting no change", "least_change_taken_as_resolved": "0.45 eV"}}}, "warnings": ["Nothing tests how far the two crystals would react in time, or whether this interface could be grown. Other faces, endings or oxygen contents can give very different values."], "substrate": {"formula": "PtCoO2", "space_group": "R-3m", "lattice_lengths_A": [2.815, 2.815, 17.819], "face": "(01-12)", "cells_in_the_ending": 1, "outer_planes_before_relaxing": "O, PtCo at 0.5 Å, O at 1.1 Å, O at 2.4 Å", "on_the_relaxed_bare_face": "each element's outermost atom lies at a depth of 0.0 Å for O, 0.5 Å for Co and 0.6 Å for Pt", "bare_work_function_eV": 5.03}, "film": {"formula": "Pt3Te4", "space_group": "R-3m", "lattice_lengths_A": [3.997, 3.997, 36.232], "face": "(0001)", "cells_in_the_ending": 1, "outer_planes_before_relaxing": "Te, Pt at 1.2 Å, Pt at 2.7 Å", "on_the_relaxed_bare_face": "each element's outermost atom lies at a depth of 0.0 Å for Te and 1.3 Å for Pt", "note": "The lattice lengths are the unstrained crystal's, and the bare levels the strained film's.", "bare_work_function_eV": 4.72}, "fit": "8 cells of Pt₃Te₄(0001) on 6 of PtCoO₂(01-12), with [10-10] along [20-2-1], in 104.0 Å² and 176 atoms; the film is strained by −1.9% and −4.2% in the plane and +5.0% along its normal", "values": {"work_of_separation_J_per_m2": 0.93, "shortest_distance_across_A": 2.56, "contact_potential_eV": -0.31}, "standard_errors": {}, "definitions": {"work_of_separation_J_per_m2": "The energy to part the interface into two relaxed slabs, with the film still strained.", "shortest_distance_across_A": "The shortest distance between an atom of the substrate and one of the film.", "contact_potential_eV": "The film's work function less the substrate's, on the bare faces that join."}, "search": ["the learned potential PET-MAD, with D3's dispersion, relaxed 32 placings of 2 pairs of endings, and has a work of separation of 0.97 J/m² for this one", "PtCoO₂ ends, before relaxing and in one cell of its face, in O, PtCo at 0.5 Å, O at 1.1 Å, O at 2.4 Å", "Pt₃Te₄ ends, before relaxing and in one cell of its face, in Te, Pt at 1.2 Å, Pt at 2.7 Å"], "other_endings": ["in the same DFT with Pt₃Te₄ ending in Te, Pt at 1.4 Å, Te at 2.8 Å, which ranks 0.18 J/m² behind: contact potential −0.41 eV and work of separation 0.75 J/m², with a bare work function of 4.62 eV for Pt₃Te₄ and Te–O nearest across (its joined cell's furthest atom, of Te, moved 0.27 Å)"], "bonding": "shortest distance across 2.56 Å (Te–O, the film's atom first); contacts within 1.17 times their covalent radii and 0.7 Å of both atoms' shortest: Te–Co 3.8 per nm² at 2.64–2.94 Å, Te–Pt 4.8 per nm² at 2.70–3.10 Å", "structure": {"cell_A": [[2.815, 6.158, 0.0], [-14.077, 6.158, 0.0], [0.0, 0.0, 35.84]], "symbols": "O Co Pt O O Co Pt O O Co Pt O O Co Pt O O Co Pt O O Co Pt O O Co Pt O O Co Pt O O Co Pt O O Co Pt O O Co Pt O O Co Pt O O Co Pt O O Co Pt O O Co Pt O O Co Pt O O Co Pt O O Co Pt O O Co Pt O O Co Pt O O Co Pt O O Co Pt O O Co Pt O O Co Pt O O Co Pt O O Co Pt O O Co Pt O O Co Pt O O Co Pt O O Co Pt O Te Pt Te Te Pt Pt Te Te Pt Te Te Pt Pt Te Te Pt Te Te Pt Pt Te Te Pt Te Te Pt Pt Te Te Pt Te Te Pt Pt Te Te Pt Te Te Pt Pt Te Te Pt Te Te Pt Pt Te Te Pt Te Te Pt Pt Te", "substrate_atoms": 120, "positions_from_the_learned_potential_A": [[-9.85, 8.57, 6.77], [-11.26, 9.65, 7.28], [-9.85, 6.69, 7.32], [-9.85, 10.88, 7.73], [-11.26, 9.25, 9.08], [-9.85, 10.4, 9.58], [-11.26, 7.31, 9.63], [-11.26, 11.53, 10.12], [-9.85, 9.89, 11.41], [-11.26, 11.03, 11.93], [-9.85, 7.95, 11.93], [-12.67, 6.02, 12.46], [-11.26, 10.53, 13.75], [-9.85, 11.68, 14.3], [-11.26, 8.59, 14.25], [-11.26, 6.66, 14.8], [-9.84, 11.2, 16.14], [-11.26, 6.26, 16.66], [-9.84, 9.24, 16.57], [-9.82, 7.35, 17.1], [-7.04, 8.57, 6.77], [-8.44, 9.65, 7.28], [-7.04, 6.69, 7.32], [-9.85, 4.72, 7.73], [-8.45, 9.25, 9.08], [-7.04, 10.4, 9.58], [-8.45, 7.31, 9.63], [-11.26, 5.38, 10.12], [-7.04, 9.89, 11.41], [-8.45, 11.03, 11.93], [-7.04, 7.95, 11.93], [-9.85, 6.02, 12.47], [-8.45, 10.53, 13.75], [-9.86, 5.52, 14.31], [-8.45, 8.59, 14.24], [-8.45, 6.67, 14.8], [-9.85, 5.04, 16.17], [-8.42, 6.2, 16.65], [-7.01, 9.22, 16.59], [-6.97, 7.31, 17.06], [-4.22, 8.57, 6.77], [-5.63, 9.65, 7.28], [-4.22, 6.69, 7.32], [-7.04, 4.72, 7.73], [-5.63, 9.25, 9.08], [-7.04, 4.24, 9.58], [-5.63, 7.31, 9.63], [-8.45, 5.38, 10.12], [-7.04, 3.73, 11.41], [-8.45, 4.87, 11.93], [-4.22, 7.95, 11.93], [-7.04, 6.02, 12.45], [-8.46, 4.38, 13.75], [-7.05, 5.52, 14.27], [-5.65, 8.6, 14.23], [-5.64, 6.66, 14.73], [-7.03, 5.02, 16.09], [-5.63, 6.21, 16.53], [-4.23, 9.23, 16.5], [-4.22, 7.32, 16.98], [-4.22, 2.41, 6.77], [-5.63, 3.49, 7.28], [-1.41, 6.69, 7.32], [-4.22, 4.72, 7.73], [-5.63, 3.09, 9.08], [-4.22, 4.24, 9.58], [-2.82, 7.31, 9.63], [-5.63, 5.38, 10.12], [-4.22, 3.73, 11.41], [-5.63, 4.87, 11.93], [-1.41, 7.95, 11.93], [-4.22, 6.02, 12.44], [-5.63, 4.37, 13.74], [-4.22, 5.51, 14.25], [-2.79, 8.59, 14.23], [-2.81, 6.66, 14.75], [-4.21, 5.03, 16.08], [-2.82, 6.21, 16.56], [-4.24, 3.09, 16.58], [-1.47, 7.34, 17.08], [-12.67, 8.57, 6.77], [0.0, 3.49, 7.28], [-12.67, 6.69, 7.32], [1.41, 4.72, 7.73], [0.0, 3.09, 9.08], [1.41, 4.24, 9.58], [-0.0, 1.15, 9.63], [0.0, 5.38, 10.12], [1.41, 3.73, 11.41], [-0.0, 4.87, 11.93], [-12.67, 7.95, 11.93], [1.41, 6.02, 12.46], [0.01, 4.37, 13.75], [1.41, 5.52, 14.29], [0.0, 2.43, 14.25], [-0.0, 0.51, 14.81], [1.37, 5.03, 16.11], [-0.03, 0.01, 16.64], [1.4, 3.09, 16.57], [-12.71, 7.35, 17.09], [-1.41, 2.41, 6.77], [-2.81, 3.49, 7.28], [1.41, 6.69, 7.32], [-1.41, 4.72, 7.73], [-2.81, 3.09, 9.08], [-1.41, 4.24, 9.58], [-0.0, 7.31, 9.63], [-2.81, 5.38, 10.12], [-1.41, 3.73, 11.41], [-2.82, 4.87, 11.93], [-1.41, 1.79, 11.93], [-1.41, 6.02, 12.46], [-2.81, 4.37, 13.75], [-1.4, 5.51, 14.28], [-2.81, 2.44, 14.27], [0.0, 6.66, 14.8], [-1.42, 5.0, 16.12], [-0.05, 6.2, 16.66], [-1.42, 3.03, 16.59], [-1.44, 1.11, 17.12], [-4.56, 7.51, 29.07], [-2.34, 7.78, 27.59], [-3.28, 5.75, 26.14], [-4.54, 7.6, 23.4], [-2.36, 7.9, 21.99], [-6.46, 3.59, 20.51], [-4.67, 7.7, 19.41], [-1.04, 5.97, 29.07], [1.18, 6.25, 27.59], [0.24, 4.21, 26.14], [-1.09, 6.1, 23.34], [1.16, 6.37, 22.07], [-2.93, 2.02, 20.52], [-0.89, 6.07, 19.24], [-4.21, 3.66, 29.07], [-1.99, 3.94, 27.59], [-2.93, 1.9, 26.14], [-4.19, 3.78, 23.26], [-1.95, 4.05, 22.0], [-3.23, 5.85, 20.44], [-4.25, 3.79, 19.17], [-11.6, 10.59, 29.07], [-9.38, 10.86, 27.59], [-10.32, 8.83, 26.14], [-11.67, 10.61, 23.31], [-9.48, 10.87, 21.96], [-13.59, 6.54, 20.48], [-11.64, 10.64, 18.95], [-0.69, 2.12, 29.07], [-12.54, 8.55, 27.59], [-13.49, 6.52, 26.14], [-0.7, 2.22, 23.38], [-12.56, 8.54, 22.03], [0.35, 4.3, 20.59], [-0.72, 2.39, 19.25], [-8.08, 9.05, 29.07], [-5.86, 9.32, 27.59], [-6.8, 7.29, 26.14], [-8.12, 9.11, 23.3], [-5.85, 9.38, 22.05], [-10.01, 5.0, 20.57], [-8.13, 9.24, 19.11], [-11.25, 6.74, 29.07], [-9.02, 7.02, 27.59], [-9.97, 4.98, 26.14], [-11.32, 6.7, 23.36], [-9.13, 7.08, 22.04], [-10.4, 8.85, 20.43], [-11.35, 6.72, 19.27], [-7.73, 5.2, 29.07], [-5.5, 5.48, 27.59], [-6.45, 3.44, 26.14], [-7.71, 5.29, 23.29], [-5.48, 5.63, 21.98], [-6.93, 7.4, 20.54], [-7.87, 5.4, 19.19]], "relaxed_positions_A": [[-9.85, 8.57, 6.77], [-11.26, 9.65, 7.28], [-9.85, 6.69, 7.32], [-9.85, 10.88, 7.73], [-11.26, 9.25, 9.08], [-9.85, 10.4, 9.58], [-11.26, 7.31, 9.63], [-11.26, 11.53, 10.12], [-9.85, 9.89, 11.41], [-11.26, 11.03, 11.93], [-9.85, 7.95, 11.93], [-12.67, 6.02, 12.46], [-11.26, 10.53, 13.76], [-9.85, 11.68, 14.3], [-11.26, 8.59, 14.25], [-11.26, 6.67, 14.81], [-9.85, 11.21, 16.13], [-11.26, 6.26, 16.7], [-9.84, 9.24, 16.56], [-9.81, 7.35, 17.14], [-7.04, 8.57, 6.77], [-8.44, 9.65, 7.28], [-7.04, 6.69, 7.32], [-9.85, 4.72, 7.73], [-8.45, 9.25, 9.08], [-7.04, 10.4, 9.58], [-8.45, 7.31, 9.63], [-11.26, 5.38, 10.12], [-7.04, 9.89, 11.41], [-8.45, 11.03, 11.93], [-7.04, 7.95, 11.93], [-9.85, 6.02, 12.47], [-8.45, 10.53, 13.76], [-9.86, 5.52, 14.32], [-8.46, 8.59, 14.25], [-8.45, 6.67, 14.8], [-9.86, 5.05, 16.17], [-8.42, 6.2, 16.67], [-7.02, 9.22, 16.6], [-6.97, 7.31, 17.07], [-4.22, 8.57, 6.77], [-5.63, 9.65, 7.28], [-4.22, 6.69, 7.32], [-7.04, 4.72, 7.73], [-5.63, 9.25, 9.08], [-7.04, 4.24, 9.58], [-5.63, 7.31, 9.63], [-8.45, 5.38, 10.12], [-7.04, 3.73, 11.41], [-8.45, 4.87, 11.93], [-4.22, 7.95, 11.93], [-7.04, 6.02, 12.45], [-8.46, 4.37, 13.75], [-7.05, 5.52, 14.27], [-5.66, 8.6, 14.25], [-5.64, 6.67, 14.74], [-7.04, 5.02, 16.08], [-5.63, 6.22, 16.53], [-4.23, 9.23, 16.49], [-4.23, 7.32, 17.0], [-4.22, 2.41, 6.77], [-5.63, 3.49, 7.28], [-1.41, 6.69, 7.32], [-4.22, 4.72, 7.73], [-5.63, 3.09, 9.08], [-4.22, 4.24, 9.58], [-2.82, 7.31, 9.63], [-5.63, 5.38, 10.12], [-4.22, 3.73, 11.41], [-5.63, 4.87, 11.93], [-1.41, 7.95, 11.93], [-4.22, 6.02, 12.44], [-5.63, 4.37, 13.74], [-4.22, 5.52, 14.25], [-2.8, 8.59, 14.23], [-2.81, 6.67, 14.75], [-4.22, 5.04, 16.07], [-2.83, 6.22, 16.56], [-4.25, 3.09, 16.56], [-1.48, 7.35, 17.07], [-12.67, 8.57, 6.77], [0.0, 3.49, 7.28], [-12.67, 6.69, 7.32], [1.41, 4.72, 7.73], [0.0, 3.09, 9.08], [1.41, 4.24, 9.58], [-0.0, 1.15, 9.63], [0.0, 5.38, 10.12], [1.41, 3.73, 11.41], [0.0, 4.87, 11.93], [-12.67, 7.95, 11.93], [1.41, 6.02, 12.46], [0.0, 4.37, 13.75], [1.4, 5.52, 14.29], [-0.0, 2.43, 14.26], [-0.01, 0.51, 14.8], [1.37, 5.03, 16.11], [-0.03, 0.03, 16.63], [1.4, 3.08, 16.55], [-12.72, 7.35, 17.1], [-1.41, 2.41, 6.77], [-2.81, 3.49, 7.28], [1.41, 6.69, 7.32], [-1.41, 4.72, 7.73], [-2.81, 3.09, 9.08], [-1.41, 4.24, 9.58], [-0.0, 7.31, 9.63], [-2.81, 5.38, 10.12], [-1.41, 3.73, 11.41], [-2.82, 4.87, 11.93], [-1.41, 1.79, 11.93], [-1.41, 6.02, 12.45], [-2.81, 4.37, 13.75], [-1.4, 5.51, 14.29], [-2.81, 2.43, 14.26], [-0.0, 6.67, 14.8], [-1.43, 5.01, 16.11], [-0.06, 6.21, 16.68], [-1.41, 3.03, 16.58], [-1.44, 1.12, 17.13], [-4.55, 7.48, 29.06], [-2.32, 7.76, 27.58], [-3.27, 5.72, 26.13], [-4.53, 7.56, 23.44], [-2.36, 7.88, 22.02], [-6.42, 3.6, 20.49], [-4.65, 7.68, 19.5], [-1.03, 5.94, 29.06], [1.2, 6.22, 27.58], [0.25, 4.18, 26.13], [-1.09, 6.07, 23.35], [1.17, 6.35, 22.11], [-2.93, 1.97, 20.52], [-0.85, 6.02, 19.23], [-4.19, 3.63, 29.06], [-1.97, 3.91, 27.58], [-2.91, 1.88, 26.13], [-4.18, 3.74, 23.27], [-1.93, 4.01, 22.02], [-3.2, 5.81, 20.42], [-4.21, 3.76, 19.17], [-11.58, 10.56, 29.06], [-9.36, 10.84, 27.58], [-10.3, 8.8, 26.13], [-11.65, 10.6, 23.32], [-9.44, 10.87, 22.03], [-13.57, 6.53, 20.51], [-11.6, 10.63, 19.0], [-0.67, 2.09, 29.06], [-12.53, 8.53, 27.58], [-13.47, 6.49, 26.13], [-0.68, 2.19, 23.39], [-12.55, 8.52, 22.08], [0.37, 4.27, 20.61], [-0.7, 2.36, 19.29], [-8.06, 9.02, 29.06], [-5.84, 9.3, 27.58], [-6.79, 7.26, 26.13], [-8.08, 9.09, 23.31], [-5.82, 9.34, 22.06], [-9.99, 4.97, 20.6], [-8.11, 9.22, 19.14], [-11.23, 6.71, 29.06], [-9.01, 6.99, 27.58], [-9.95, 4.95, 26.13], [-11.28, 6.7, 23.39], [-9.1, 7.05, 22.08], [-10.37, 8.83, 20.46], [-11.34, 6.69, 19.31], [-7.71, 5.17, 29.06], [-5.49, 5.45, 27.58], [-6.43, 3.41, 26.13], [-7.69, 5.26, 23.3], [-5.45, 5.6, 22.02], [-6.93, 7.35, 20.54], [-7.88, 5.37, 19.18]], "largest_force_eV_per_A": 0.017}, "run_times": ["structure search with the learned potential PET-MAD and D3 (176 atoms): 311 s on 16 vCPUs (AMD EPYC).", "r²SCAN+rVV10 relaxation of a slab in our DFT code, 5 runs (56 to 176 atoms): 118 to 2,080 s each on 16 vCPUs (Intel Xeon).", "r²SCAN+rVV10 single point of a slab in our DFT code, 5 runs (56 to 176 atoms): 70 to 1,087 s each on 16 vCPUs (Intel Xeon)."]}